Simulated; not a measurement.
{"formula": "InNbO4", "space_group": "P2/c", "property": "relaxed structure and ground state", "method": {"name": "MS2", "program": "VASP 6.6.1", "in_general": "The crystal is relaxed with density functional theory in VASP, a plane-wave PAW code, using MS2, a meta-GGA functional, with spin. DFT starts from a learned potential's guess (PET-MAD or PET-OMat) where that lies near the starting structure, and from the starting structure too where the guess goes far. A few collinear magnetic orders are tried wherever a moment survives, and the relaxation keeps the starting symmetry unless such an order lowers it. All this is at 0 K, for perfectly ordered crystals, without zero-point energy, spin–orbit coupling, a Hubbard U or long-range dispersion forces. VASP gives the energies, forces and stresses, and our own optimiser moves the atoms and the cell, with the stress corrected for the finite cutoff. In our tests, runs on one structure settled in states up to 0.17 eV per atom apart, and volumes were up to 8% too small."}, "structure": {"cell": {"a": 4.859, "b": 5.802, "c": 5.143, "beta": 90.94}, "sites": [["In", "2e", 0, 0.1819, 0.25], ["Nb", "2f", 0.5, 0.6792, 0.25], ["O", "4g", 0.2407, 0.1178, 0.5982], ["O", "4g", 0.2849, 0.3988, 0.0611]], "relaxed_in": "MS2", "starting_structure": "a measured one from the Crystallography Open Database", "before_relaxation": {"space_group": "P2/c", "cell": {"a": 4.835, "b": 5.771, "c": 5.144, "beta": 91.13}, "sites": [["In", "2e", 0, 0.1825, 0.25], ["Nb", "2f", 0.5, 0.6779, 0.25], ["O", "4g", 0.24, 0.118, 0.599], ["O", "4g", 0.283, 0.398, 0.062]]}}, "values": {"volume_Å3_per_atom": 12.08, "density_g_per_cm3": 6.23, "formation_energy_eV_per_atom": -2.284, "band_gap_eV": 3.47, "least_direct_gap_eV": 3.6, "magnetic_order": "none"}, "measured": ["Measured at an unlisted temperature: a = 4.835 Å, b = 5.771 Å, c = 5.144 Å and β = 91.13° (Brixner and Chen, Materials Research Bulletin 15, 607, 1980; COD 1524100). The relaxed volume is 1.0% larger. In the measured cell, the relaxed fractional coordinates put every atom within 0.02 Å of its measured place."], "notes_on_the_results": {"notes": ["Relaxed InNbO₄: space group P2/c, 12 atoms in the primitive cell, 12.08 Å³ per atom, 6.23 g/cm³", "Neighbours: In has 6 O (2 at 2.12, 2 at 2.16 and 2 at 2.24 Å) [InO₆ octahedron, angles 78 to 107°]. Nb has 6 O (2 at 1.88, 2 at 1.98 and 2 at 2.16 Å) [NbO₆ octahedron, uneven bonds, angles 74 to 103°]. O1 has 1 Nb at 1.88 Å and 2 In at 2.16 and 2.24 Å. O2 has 2 Nb at 1.98 and 2.16 Å and 1 In at 2.12 Å. The shortest Nb–Nb distance is 3.31 Å, In–In 3.33 Å and In–Nb 3.60 Å.", "Formation energy: −2.284 eV per atom, from tetragonal In (space group I4/mmm), bcc Nb (space group Im-3m) and O₂ molecules.", "Magnetism: no moments survive from a start with parallel spins.", "Band gap (MS2): 3.47 eV, indirect, from a point near k = (0.31, 0, −0.25) to a point near k = (0.15, 0, 0.47). The least direct gap is 3.60 eV, at the zone-boundary point k = (0, 0.5, 0). Here k is in the reciprocal axes of the conventional cell."]}, "run_times": {"this_calculation": ["VASP, MS2 single point, 2 runs (12 atoms): 2.6 min (36 k-points, spin-polarised, light settings) and 4.7 min (150 k-points) on 4 vCPUs (AMD EPYC).", "The learned potential PET-OMat, finite-difference Hessian to precondition DFT's relaxation (12 atoms): 7 s on 4 vCPUs (Intel Xeon).", "VASP, MS2 relaxation (12 atoms, 36 k-points, 3 steps): 3.6 min on 16 vCPUs (AMD EPYC).", "VASP, MS2 single point with band energies (12 atoms, 72 k-points, bands at 221 k-points): 6.5 min on 16 vCPUs (AMD EPYC).", "Together these used 3.2 vCPU-hours."]}}